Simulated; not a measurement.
{"formula": "CsLiSO4", "space_group": "Pnma", "property": "relaxed structure and ground state", "method": {"name": "PBE+D3", "program": "dft", "in_general": "The crystal is relaxed with density functional theory in a plane-wave PAW code, using PBE+D3, with spin. That is PBE, a GGA functional, with the D3(BJ) correction for dispersion forces. DFT starts from a learned potential's guess (PET-MAD or PET-OMat) where that lies near the starting structure, and from the starting structure too where the guess goes far. A few collinear magnetic orders are tried wherever a moment survives, and the relaxation keeps the starting symmetry unless such an order lowers it. All this is at 0 K, for perfectly ordered crystals, without zero-point energy, spin–orbit coupling or a Hubbard U."}, "structure": {"cell": {"a": 8.691, "b": 5.466, "c": 9.608}, "sites": [["Cs", "4c", 0.0032, 0.25, 0.2154], ["Li", "4c", 0.3218, 0.25, 0.9177], ["S", "4c", 0.2111, 0.25, 0.5796], ["O", "4c", 0.0403, 0.25, 0.5781], ["O", "4c", 0.2679, 0.25, 0.7258], ["O", "8d", 0.2288, 0.5276, 0.0065]], "relaxed_in": "PBE+D3", "starting_structure": "a measured one from the Crystallography Open Database", "before_relaxation": {"space_group": "Pnma", "cell": {"a": 8.82, "b": 5.456, "c": 9.456}, "sites": [["Cs", "4c", 0.0015, 0.25, 0.2157], ["Li", "4c", 0.331, 0.25, 0.916], ["S", "4c", 0.204, 0.25, 0.5831], ["O", "4c", 0.0412, 0.25, 0.594], ["O", "4c", 0.2632, 0.25, 0.726], ["O", "8d", 0.2391, 0.5325, 0.0101]]}}, "values": {"volume_Å3_per_atom": 16.3, "density_g_per_cm3": 3.43, "formation_energy_eV_per_atom": -1.967, "band_gap_eV": 5.39, "least_direct_gap_eV": 5.39, "magnetic_order": "none"}, "measured": ["Measured at an unlisted temperature: a = 8.820 Å, b = 5.456 Å and c = 9.456 Å (Doklady Akademii Nauk SSSR 247, 1384, 1979; COD 1530212). The relaxed volume is 0.3% larger. In the measured cell, the relaxed fractional coordinates put every atom within 0.16 Å of its measured place."], "notes_on_the_results": {"notes": ["Relaxed CsLiSO₄: space group Pnma, 28 atoms in the primitive cell, 16.30 Å³ per atom, 3.43 g/cm³", "Neighbours: Cs has 11 O at 3.18 to 3.65 Å [4 more O at 3.84 to 3.89 Å]. Li has 4 O (2 at 1.90 and 2 at 1.92 Å) [LiO₄ tetrahedron, angles 105 to 114°]. S has 4 O (1 at 1.48, 1 at 1.49 and 2 at 1.50 Å). O1 has 1 S at 1.48 Å, 1 Li at 1.90 Å and 3 Cs (2 at 3.40 and 1 at 3.50 Å). O2 has 1 S at 1.49 Å, 1 Li at 1.90 Å and 4 Cs (2 at 3.38 and 2 at 3.65 Å). O3 has 1 S at 1.50 Å, 1 Li at 1.92 Å and 2 Cs at 3.18 and 3.19 Å. The shortest Cs–Li distance is 3.68 Å and Cs–S 3.81 Å.", "DFT ends in this structure both from the starting structure and from a learned potential's guess.", "Formation energy: −1.967 eV per atom, from bcc Cs (space group Im-3m), bcc Li (space group Im-3m), orthorhombic S₈ (space group Fddd) and O₂ molecules.", "Magnetism: no moments survive from a start with parallel spins.", "Band gap (PBE+D3): 5.39 eV, direct, at Γ."]}, "run_times": {"this_calculation": ["The learned potential PET-MAD, first guess at the structure, which DFT may not use (28 atoms): 19 s on 4 vCPUs (Intel Xeon).", "PBE+D3 single point, 3 runs (28 atoms): from 22 s (24 k-points, spin-polarised) to 23 s (90 k-points) on 4 vCPUs, summing to 68 s.", "PBE+D3 relaxation, 2 runs (28 atoms, 8 steps): 44 s (24 k-points) and 44 s (16 k-points) on 4 vCPUs (AMD EPYC).", "PBE+D3 single point with band energies (28 atoms, 24 k-points, bands at 35 k-points): 14 s on 16 vCPUs (Intel Xeon).", "PBE+D3 single point with band energies (28 atoms, 24 k-points, bands at 4 k-points): 7 s on 4 vCPUs (AMD EPYC).", "s-dftd3, D3 dispersion energies at several volumes (28 atoms): 1 s on 4 vCPUs (AMD EPYC).", "Together these used 16 vCPU-minutes."]}}